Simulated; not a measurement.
{"formula": "LiHoS2", "space_group": "R-3m", "property": "Seebeck coefficient against doping and temperature", "of": {"carriers": "electrons"}, "method": {"name": "Boltzmann equation at a constant relaxation time, on r²SCAN's bands with spin–orbit coupling", "program": "VASP 6.6.1 and BoltzTraP2 26.3.1", "known_error": "In our only tests with gaps over 1 eV in r²SCAN, on three oxides and TiCoSb, whose gaps reach 2.2 eV, it fell short of all 14 measured coefficients, typically by a third."}, "notes": ["The bands are VASP's, with its own PAW files, since our DFT code can't give spin–orbit coupling with the PAW files that we made to hold 4f in the core. So their gap without the coupling can differ from the ground state's.", "BoltzTraP2 interpolated the bands from 292 k-points that symmetry leaves distinct, and misses further points near the edges by about 3 meV.", "Each mass is that of one parabolic band with as many electrons and the same conductivity or Seebeck coefficient.", "The values without an axis are for grains of all orientations side by side.", "While one sign of carrier conducts, the coefficient depends on how the relaxation time changes with energy, and not on its length. The second set of values has scattering in proportion to the density of states, which in doped crystals missed measurements by more, nearly always falling short, and sometimes had the wrong sign.", "The highest power factor is sought among the dopings of 10¹⁷ to 10²¹ per cm³ that give the coefficient the carriers' own sign, and leave the Fermi level within 0.5 eV of the gap.", "Doping only moves the Fermi level in the static crystal's bands, which is crude at 10²¹ per cm³. Phonon drag and polarons are left out, and whether the crystal can be so doped or so heated isn't calculated.", "The remaining notes are on the crystal's structure and ground state.", "Ho is calculated as trivalent, with its 4f electrons held in the core, so their moment and levels are left out. Its PAW file is pslibrary's, regenerated with an added f projector that was set by agreement with VASP.", "The gap in r²SCAN is usually too narrow, but the 4f levels that are left out, above all Pr's and Tb's, can really lie inside a wide gap, and make the real one narrower still."], "caution": "The crystal's structure or ground state is in some doubt; see the notes after the results.", "structure": {"cell": {"a": 3.883, "c": 18.489}, "sites": [["Li", "3a", 0, 0, 0], ["Ho", "3b", 0, 0, 0.5], ["S", "6c", 0, 0, 0.2495]], "relaxed_in": "r²SCAN", "starting_structure": "a calculated one from the Materials Project"}, "values": {"net_doping_per_cm3": [1e+18, 1e+19, 1e+20, 1e+21], "seebeck_coefficient_microvolt_per_K": {"300 K": [-515, -319, -140, -37], "600 K": [-606, -408, -217, -72], "900 K": [-660, -462, -268, -104]}, "seebeck_coefficient_with_scattering_by_density_of_states_microvolt_per_K": {"300 K": [-464, -270, -103, -19], "600 K": [-556, -358, -172, -41], "900 K": [-608, -410, -218, -62]}, "seebeck_coefficient_by_axis_microvolt_per_K": {"a": {"300 K": [-515, -319, -140, -38], "600 K": [-607, -409, -219, -75], "900 K": [-662, -464, -270, -108]}, "c": {"300 K": [-513, -317, -138, -34], "600 K": [-602, -405, -214, -66], "900 K": [-653, -455, -261, -93]}}, "conductivity_over_relaxation_time_1e18_per_ohm_m_s": {"300 K": [0.06, 0.6, 5.9, 52], "600 K": [0.058, 0.58, 5.7, 52], "900 K": [0.056, 0.56, 5.5, 50]}, "conductivity_over_relaxation_time_by_axis_1e18_per_ohm_m_s": {"a": {"300 K": [0.065, 0.65, 6.4, 58], "600 K": [0.063, 0.63, 6.2, 57], "900 K": [0.061, 0.61, 6.0, 57]}, "c": {"300 K": [0.051, 0.51, 4.9, 41], "600 K": [0.048, 0.48, 4.7, 40], "900 K": [0.045, 0.45, 4.4, 38]}}, "fermi_level_above_the_conduction_band_bottom_eV": {"300 K": [-0.09, -0.03, 0.05, 0.28], "600 K": [-0.24, -0.11, 0.02, 0.28], "900 K": [-0.4, -0.22, -0.03, 0.26]}, "conductivity_mass_in_electron_masses": {"300 K": [0.47, 0.47, 0.48, 0.54], "600 K": [0.49, 0.49, 0.49, 0.55], "900 K": [0.51, 0.51, 0.51, 0.56]}, "seebeck_mass_in_electron_masses": {"300 K": [1.2, 1.2, 1.2, 1.2], "600 K": [1.2, 1.2, 1.2, 1.2], "900 K": [1.2, 1.2, 1.2, 1.3]}, "highest_power_factor_over_relaxation_time_1e10_W_per_m_K2_s": {"300 K": 12, "600 K": 32, "900 K": 57}, "doping_at_that_power_factor_per_cm3": {"300 K": 1e+20, "600 K": 3e+20, "900 K": 6e+20}, "seebeck_coefficient_at_that_power_factor_microvolt_per_K": {"300 K": -135, "600 K": -134, "900 K": -136}, "gap_of_these_bands_eV": 2.37}, "ground_state": {"method": "r²SCAN", "program": "our DFT code", "energy_above_hull_meV_per_atom": 0, "magnetic_order_without_4f_moments": "none"}, "notes_on_the_results": {"notes": ["The bands have a gap of 2.37 eV, against a gap of 2.39 eV without spin–orbit coupling. The 4f electrons of Ho are held in the core. That leaves out their moments, which would scatter the carriers, and their levels, which may lie in the gap and trap them.", "Within 0.3 eV of their bottom, the conduction bands have minima at the zone-boundary point k = (0, 0.5, 1) (3 valleys). Here k is in the reciprocal axes of the conventional cell. Valleys with a barrier of under 15 meV between them count as one.", "The remaining notes are on the crystal's structure and ground state.", "Only estimates put some other structures of this formula higher, so one may still be lower. They rest partly on a stored DFT result in VASP's r²SCAN+rVV10, shifted by a fit to the scale of our DFT code's r²SCAN, and partly on a structure that a learned potential relaxed, and DFT didn't."]}, "run_times": {"this_property": ["VASP, r²SCAN single point, 2 runs (4 atoms): 29 s (64 k-points, light settings) and 55 s (256 k-points) on 4 vCPUs (AMD EPYC).", "VASP, r²SCAN single point with band energies (4 atoms, 108 k-points, bands at 136 k-points): 2.3 min on 4 vCPUs (AMD EPYC).", "VASP, r²SCAN+SOC single point with band energies, 3 runs (4 atoms, 108 k-points): from 4.2 min (bands at 142 k-points) to 5.9 min (bands at 58 k-points) on 16 vCPUs (AMD EPYC), summing to 15 min.", "BoltzTraP2, band interpolation and Boltzmann transport (4 atoms, 4 bands, 292 irreducible k-points): 7 s on 4 vCPUs (AMD EPYC).", "BoltzTraP2, band interpolation and search for valleys (4 atoms, 4 bands, 292 irreducible k-points): 5 s on 4 vCPUs (AMD EPYC).", "Together these used 4.2 vCPU-hours."]}}